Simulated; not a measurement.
{"formula": "EuClF", "space_group": "P4/nmm", "property": "relaxed structure and formation energy", "method": {"name": "r²SCAN", "program": "dft", "known_error": "On oxides and halides in our tests, it missed measured formation enthalpies by 0.07 eV per atom and volumes by 1% on average. Its competing phases and elements may have used one too. Put on one zero, their energies agreed within 0.13 meV per atom in nine of ten, but about one magnetic run in fifty ended in another state."}, "notes": ["A learned potential took the relaxation's first steps, and DFT finished it. No distortion of lower symmetry was looked for, except any that an order of spins or orbitals brings, so the crystal may be unstable against one.", "The hull is built from a list of measured and predicted phases of these elements, in the same method. Most of those were relaxed by a learned potential and then loosely by DFT, which in a few left the potential's cell as it was.", "The formation energy is relative to distorted bcc Eu (antiferromagnetic in r²SCAN), Cl₂ molecules and F₂ molecules.", "Our list of phases has no other structure of this formula, so none was compared.", "r²SCAN can make the volume of a compound of divalent Eu 5% too small.", "r²SCAN can choose the wrong magnetic order, or give one to a crystal that really has none."], "caution": "Some of these results are doubtful; see the notes after them.", "structure": {"origin_choice": 2, "cell": {"a": 4.087, "c": 6.978}, "sites": [["Eu", "2c", 0.25, 0.25, 0.2053], ["Cl", "2c", 0.25, 0.25, 0.6456], ["F", "2a", 0.75, 0.25, 0]], "relaxed_in": "r²SCAN", "before_relaxation": {"source": "a calculated one from the Materials Project", "space_group": "P4/nmm", "origin_choice": 2, "cell": {"a": 4.084, "c": 6.979}, "sites": [["Eu", "2c", 0.25, 0.25, 0.206], ["Cl", "2c", 0.25, 0.25, 0.645], ["F", "2a", 0.75, 0.25, 0]]}}, "values": {"formation_energy_eV_per_atom": -3.501, "energy_above_hull_meV_per_atom": 0, "cohesive_energy_eV_per_atom": 4.95, "band_gap_eV": 1.07, "gap_is_direct": false, "least_direct_gap_eV": 1.11, "density_g_per_cm3": 5.88, "volume_Å3_per_atom": 19.42, "magnetic_order": "ferromagnetic", "kind_of_order_is_decided_in_this_method": false, "net_moment_μB_per_formula_unit": 7.0, "dimensions_of_bonding": 3, "is_polar": false, "nearest_neighbours_Å": {"Eu–F": 2.5, "Eu–Cl": 3.07}, "neighbours": {"Eu": "4 F at 2.50 Å and 5 Cl at 3.07 Å", "Cl": "5 Eu at 3.07 Å", "F": "4 Eu at 2.50 Å"}, "lowest_mixture_of_other_formulas": [{"formula": "Eu12Cl5F19", "space_group": "P-62m", "share_of_atoms": 0.632, "formation_energy_eV_per_atom": -3.851, "structure_is_by_analogy": true}, {"formula": "EuCl2", "space_group": "P4/n", "share_of_atoms": 0.368, "formation_energy_eV_per_atom": -2.755, "structure_is_by_analogy": true}], "energy_above_that_mixture_meV_per_atom": -54}, "notes_on_the_results": {"notes": ["Another state ties with parallel spins, which are shown by convention.", "Through its 5 Cl and 4 F, Eu shares faces with 4 Eu, edges with 8 Eu, and corners with 4 Eu.", "The relaxed crystal is itself among the listed phases, one from the Materials Project, and the Materials Project or the COD lists a sample in its space group.", "The magnetic order is undecided, since the lowest states are too close to rank with confidence.", "The gap depends on the order: in r²SCAN and on the same k-points, another state, with opposed spins and no net moment, has a gap that is 0.15 eV wider.", "The band gap is indirect, from A to Γ. Both edges of the gap belong to the majority spin. The least direct gap within one spin lies at Γ. r²SCAN puts europium's filled 4f states too high, so the real gap may be much wider than r²SCAN's."]}, "run_times": {"relaxation_and_ground_state": ["r²SCAN single point, 13 runs (spin-polarised): from 6 s (6 atoms, 72 k-points) to 19 s (12 atoms, 196 k-points) on 4 vCPUs (AMD EPYC), summing to 2.1 min.", "r²SCAN relaxation (6 atoms, 72 k-points, spin-polarised, 5 steps): 12 s on 4 vCPUs (AMD EPYC).", "r²SCAN single point with band energies, 2 runs (6 atoms, 392 k-points, spin-polarised): 14 s (bands at 64 k-points) and 14 s (bands at 6 k-points) on 4 vCPUs (AMD EPYC).", "Together these used 11 vCPU-minutes."]}}